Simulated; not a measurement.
{"formula": "Sr6PtBi2", "space_group": "P-62m", "property": "a calculation that gave no result", "of": {"calculation": "magnetocrystalline anisotropy", "settings": {"functional": "r2SCAN", "self-consistent": false}}, "method": {"name": "magnetocrystalline anisotropy, for the crystal as relaxed in r²SCAN+rVV10", "program": "dft"}, "caution": "The crystal's structure or ground state is in some doubt; see the notes after the results.", "structure": {"cell": {"a": 8.831, "c": 4.783}, "sites": [["Sr", "3f", 0.4048, 0, 0], ["Sr", "3g", 0.7577, 0, 0.5], ["Pt", "1a", 0, 0, 0], ["Bi", "2d", "1/3", "2/3", 0.5]], "relaxed_in": "r²SCAN+rVV10", "starting_structure": "a calculated one from the Alexandria database"}, "ground_state": {"method": "r²SCAN+rVV10", "program": "dft", "energy_above_hull_meV_per_atom": 80, "magnetic_order": "ferromagnetic", "kind_of_order_is_decided_in_this_method": false}, "notes_on_the_results": {"notes": ["The anisotropy is not settled, since the spins' response to spin–orbit coupling could not be solved.", "The remaining notes are on the crystal's structure and ground state.", "The magnetic order is undecided, since a rougher run with opposed spins, which are slight within the atomic spheres, ended near or below parallel spins and wasn't followed up. DFT often gives a metal weak moments that the real one lacks, so this one's may not be real."]}, "run_times": {"this_calculation": ["r²SCAN single point with force-theorem magnetic anisotropy, stopped by an error (9 atoms, 200 k-points, spin-polarised): 2.1 min on 16 vCPUs (Intel Xeon)."]}}